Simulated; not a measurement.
{"material": "amorphous Al₀.₉Ga₀.₁O₁.₅ on InAlAs₂", "family": "amorphous insulators on silicon, germanium and other cubic channels", "design": {"channel": "InAlAs2", "host": "Al", "guest": "Ga", "share": 0.1, "nitrogen": 0}, "what": "one periodic stack of amorphous Al₀.₉Ga₀.₁O₁.₅ and InAlAs₂(001), with two interfaces", "formula": "Al85Ga7In24As40O114", "method": "A stack is periodic, with two abrupt interfaces on InAlAs₂(001), and has no native oxide, interlayer, hydrogen or fixed charge. Both of the channel's faces end in Al and In. The insulator has just enough extra anions to take the electrons of the faces' cut bonds. The channel is an unstrained, ordered cell of eight atoms, and not a random alloy. The insulator was melted and quenched between the faces by the learned potential PET-MAD, with every mass set to 25 u, under restraints that keep the channel whole, its back bonds free of anions, the anions apart and the film unpolarised. Then r²SCAN relaxed it for up to about eight steps at one k-point, with the channel's inner planes held, and lined up the two sides by the potentials at their atoms. The insulator's edges are medians over 6 cells of the glass alone, which PET-MAD quenched and r²SCAN relaxed. They are from PBE0 with 1/ε∞ of exact exchange, in one snapshot of PET-MAD's zero-point and 300 K vibrations. The channel's edges are HSE06's at r²SCAN's lattice, with the valence edge raised as spin–orbit coupling raises r²SCAN's. The code is our DFT code, but for the channel's lattice and spin–orbit shift and the glass's ε∞, which are VASP's.", "check_against_measurements": {"summary": "This method failed its check, against internal photoemission from one group on 12 channels and photoemission from seven groups on silicon. Between channels, a change in the insulator's conduction edge over the channel's valence edge was 0.68 eV off (root mean square), where 0.5 was allowed and predicting no change gives 0.70. A change of insulator was 0.69 eV off for electrons, against 0.64, and 0.87 for holes, against 0.92. Without silica, both were about twice as far off as predicting no change. Against internal photoemission, the conduction edges of insulators other than silica lay 0.5 eV too low on silicon, on average, and 0.5 eV too high on germanium. Barriers for holes were 0.7 eV too high on average, and Al₂O₃'s and HfO₂'s on silicon 0.9 to 2.3 eV too high. Nine of the alloy channels weren't compared, SiGe among them. The channel's gap, which the barrier for electrons subtracts, is unchecked, as are the density, the permittivity and the bonds.", "properties": {}}, "caveats": ["The potential feels no long-range field, and it sets where the ions near the interface end up, and so the interface's dipole. Melting eight pairs again in r²SCAN moved their mean barriers by up to 0.7 eV, and the standard errors leave that out.", "A stack has a gap if r²SCAN gives it over 0.3 eV at its one k-point. The others are averaged in, and the mean is unsound if they are the majority.", "By our own rule, a cell is partly crystallised if its cations' strongest Bragg peak is over half a perfect crystal's. Glassy ones have 0.15 to 0.4 of it, and some lie between.", "The hybrid's gaps of these glasses can miss those of real films by about 2 eV either way. Silica's is 9.9 eV against a measured 8.9 (Afanas'ev and Stesmans, 2000)."], "against_photoemission": "This very pair wasn't compared. In the check's Al₂O₃ on InAlAs₂, the insulator's conduction edge over the channel's valence edge is 0.50 eV below one group's measured value, and the barrier for holes is 1.56 eV above what follows from that group's gap of the insulator. This design may miss by another amount.", "this_stack": {"electron_barrier_ev": 2.051, "hole_barrier_ev": 3.384, "r2scan_gap_at_one_k_point_ev": 1.785}, "mean_of_all_stacks": {"electron_barrier_ev": 1.444, "hole_barrier_ev": 3.992, "percent_with_a_gap": 100.0}, "partly_crystallised": false, "strongest_bragg_peak_of_the_cations": 0.155, "mean_atom_of_the_channel_faces": {"bonds_to_insulator_anions": 2.062, "bonds_to_insulator_cations": 0.375, "bonds_along_the_face": 0.0, "share_with_under_four_bonds": 0.0}, "largest_force_left_ev_angstrom": 0.102, "quench_ps": 13.8, "structure_from_learned_potential": {"lattice_angstrom": [[11.771, 0.0, 0.0], [0.0, 11.771, 0.0], [0.0, 0.0, 32.853]], "sites_fractional": [["Al", 0.0037, 0.0224, 0.4377], ["In", 0.254, 0.2414, 0.4485], ["Al", 0.0284, 0.473, 0.4722], ["In", 0.2407, 0.7792, 0.4624], ["Al", 0.459, 0.9808, 0.4551], ["In", 0.7372, 0.2532, 0.4453], ["Al", 0.5236, 0.571, 0.458], ["In", 0.7625, 0.7324, 0.4357], ["As", 0.1165, 0.3786, 0.4073], ["As", 0.3915, 0.1203, 0.4041], ["As", 0.1117, 0.8715, 0.4043], ["As", 0.3804, 0.6491, 0.4099], ["As", 0.6036, 0.395, 0.4084], ["As", 0.8766, 0.1391, 0.3958], ["As", 0.6143, 0.8833, 0.4083], ["As", 0.905, 0.5999, 0.4034], ["Al", 0.0056, 0.2584, 0.3578], ["In", 0.2492, 0.9972, 0.359], ["Al", 0.9981, 0.7431, 0.3592], ["In", 0.2559, 0.5076, 0.3631], ["Al", 0.5043, 0.2562, 0.3601], ["In", 0.7457, 0.9982, 0.3579], ["Al", 0.5002, 0.7564, 0.3611], ["In", 0.7507, 0.4985, 0.3588], ["As", 0.1142, 0.125, 0.3135], ["As", 0.3858, 0.375, 0.3135], ["As", 0.1142, 0.625, 0.3135], ["As", 0.3858, 0.875, 0.3135], ["As", 0.6142, 0.125, 0.3135], ["As", 0.8858, 0.375, 0.3135], ["As", 0.6142, 0.625, 0.3135], ["As", 0.8858, 0.875, 0.3135], ["Al", 0.0, 0.0, 0.2687], ["In", 0.25, 0.25, 0.2687], ["Al", 0.0, 0.5, 0.2687], ["In", 0.25, 0.75, 0.2687], ["Al", 0.5, 0.0, 0.2687], ["In", 0.75, 0.25, 0.2687], ["Al", 0.5, 0.5, 0.2687], ["In", 0.75, 0.75, 0.2687], ["As", 0.1142, 0.375, 0.2239], ["As", 0.3858, 0.125, 0.2239], ["As", 0.1142, 0.875, 0.2239], ["As", 0.3858, 0.625, 0.2239], ["As", 0.6142, 0.375, 0.2239], ["As", 0.8858, 0.125, 0.2239], ["As", 0.6142, 0.875, 0.2239], ["As", 0.8858, 0.625, 0.2239], ["Al", 0.0, 0.25, 0.1791], ["In", 0.25, 0.0, 0.1791], ["Al", 0.0, 0.75, 0.1791], ["In", 0.25, 0.5, 0.1791], ["Al", 0.5, 0.25, 0.1791], ["In", 0.75, 0.0, 0.1791], ["Al", 0.5, 0.75, 0.1791], ["In", 0.75, 0.5, 0.1791], ["As", 0.1142, 0.125, 0.1344], ["As", 0.3858, 0.375, 0.1344], ["As", 0.1142, 0.625, 0.1344], ["As", 0.3858, 0.875, 0.1344], ["As", 0.6142, 0.125, 0.1344], ["As", 0.8858, 0.375, 0.1344], ["As", 0.6142, 0.625, 0.1344], ["As", 0.8858, 0.875, 0.1344], ["Al", 0.0051, 0.9959, 0.0873], ["In", 0.2538, 0.2454, 0.087], ["Al", 0.0058, 0.4974, 0.0942], ["In", 0.25, 0.7528, 0.0889], ["Al", 0.4982, 0.0045, 0.0895], ["In", 0.754, 0.2445, 0.0899], ["Al", 0.504, 0.4963, 0.0914], ["In", 0.7523, 0.7517, 0.0899], ["As", 0.1178, 0.3854, 0.0482], ["As", 0.3923, 0.1233, 0.0392], ["As", 0.124, 0.8756, 0.039], ["As", 0.4007, 0.6291, 0.0472], ["As", 0.6156, 0.3728, 0.0473], ["As", 0.8916, 0.125, 0.0431], ["As", 0.6277, 0.8939, 0.0464], ["As", 0.9005, 0.6247, 0.0525], ["Al", 0.9871, 0.2763, 0.003], ["In", 0.2816, 0.9763, 0.992], ["Al", 0.0145, 0.7254, 0.001], ["In", 0.25, 0.5194, 0.0062], ["Al", 0.514, 0.2554, 0.9963], ["In", 0.7331, 0.039, 0.9959], ["Al", 0.5099, 0.7681, 0.0075], ["In", 0.7801, 0.4813, 0.0139], ["Al", 0.5042, 0.3957, 0.8329], ["O", 0.4476, 0.5996, 0.6646], ["Al", 0.4945, 0.7025, 0.6293], ["Al", 0.3589, 0.5736, 0.5872], ["O", 0.1789, 0.1272, 0.7238], ["Ga", 0.1142, 0.2603, 0.7018], ["Al", 0.3619, 0.3943, 0.9243], ["O", 0.3113, 0.6823, 0.7548], ["Al", 0.0334, 0.7178, 0.6635], ["Al", 0.9858, 0.9848, 0.82], ["Al", 0.323, 0.3865, 0.7601], ["O", 0.591, 0.2034, 0.6282], ["O", 0.4733, 0.0661, 0.665], ["O", 0.0653, 0.8101, 0.6208], ["O", 0.1747, 0.7735, 0.5303], ["O", 0.0956, 0.1246, 0.4615], ["O", 0.9517, 0.8374, 0.833], ["Al", 0.1482, 0.6249, 0.5284], ["Al", 0.6504, 0.7387, 0.5233], ["O", 0.1088, 0.6993, 0.8005], ["O", 0.4637, 0.4991, 0.4958], ["O", 0.8328, 0.2309, 0.7317], ["Al", 0.7113, 0.1648, 0.7509], ["Al", 0.5286, 0.9342, 0.6842], ["Al", 0.7286, 0.5295, 0.8582], ["Al", 0.1719, 0.5665, 0.809], ["Al", 0.8053, 0.7911, 0.8425], ["Al", 0.6592, 0.5753, 0.5962], ["O", 0.1154, 0.6382, 0.9762], ["O", 0.7822, 0.3071, 0.6542], ["O", 0.4346, 0.3465, 0.9673], ["Al", 0.9216, 0.2069, 0.776], ["Al", 0.6762, 0.8944, 0.743], ["O", 0.1926, 0.4683, 0.7704], ["O", 0.2819, 0.5174, 0.9415], ["O", 0.7903, 0.543, 0.9555], ["O", 0.0934, 0.2375, 0.9717], ["O", 0.3459, 0.727, 0.6036], ["O", 0.704, 0.7903, 0.7777], ["O", 0.1625, 0.9047, 0.7668], ["Al", 0.9358, 0.0856, 0.6625], ["Al", 0.1236, 0.4633, 0.6297], ["O", 0.3697, 0.2857, 0.5002], ["O", 0.5217, 0.6249, 0.7562], ["O", 0.247, 0.0342, 0.9313], ["O", 0.4669, 0.2024, 0.5708], ["Al", 0.6841, 0.968, 0.8966], ["O", 0.0106, 0.0428, 0.6176], ["O", 0.8721, 0.3521, 0.983], ["Ga", 0.4753, 0.9357, 0.5417], ["Al", 0.6998, 0.186, 0.663], ["O", 0.0642, 0.3455, 0.5013], ["O", 0.2597, 0.2857, 0.9108], ["O", 0.6311, 0.4711, 0.8254], ["Al", 0.5035, 0.3277, 0.6021], ["O", 0.2398, 0.2734, 0.787], ["O", 0.338, 0.0407, 0.7808], ["O", 0.8704, 0.7299, 0.4934], ["O", 0.685, 0.338, 0.9138], ["O", 0.0371, 0.8977, 0.9089], ["Al", 0.9601, 0.1933, 0.8653], ["Al", 0.9606, 0.0539, 0.5677], ["O", 0.6513, 0.6933, 0.6336], ["O", 0.4082, 0.8445, 0.9772], ["O", 0.7677, 0.1954, 0.8005], ["O", 0.9752, 0.9106, 0.548], ["O", 0.7339, 0.6353, 0.5517], ["O", 0.1188, 0.587, 0.479], ["O", 0.0789, 0.4647, 0.8315], ["Al", 0.4966, 0.0877, 0.6064], ["Al", 0.1273, 0.0097, 0.8966], ["O", 0.2412, 0.9385, 0.6487], ["Al", 0.7755, 0.2079, 0.5339], ["Al", 0.2646, 0.9654, 0.8236], ["O", 0.2192, 0.8308, 0.8614], ["O", 0.9987, 0.2603, 0.8194], ["Al", 0.4765, 0.212, 0.687], ["O", 0.4052, 0.417, 0.5759], ["Ga", 0.8251, 0.3875, 0.9278], ["O", 0.445, 0.4551, 0.8823], ["Al", 0.1459, 0.5746, 0.929], ["O", 0.4118, 0.4552, 0.7958], ["O", 0.7294, 0.0193, 0.7639], ["O", 0.4981, 0.2543, 0.8291], ["O", 0.9841, 0.0597, 0.7721], ["O", 0.5909, 0.73, 0.9625], ["O", 0.3869, 0.9802, 0.5861], ["O", 0.0355, 0.574, 0.6482], ["Al", 0.6164, 0.2103, 0.9176], ["O", 0.2646, 0.5156, 0.6267], ["O", 0.811, 0.0786, 0.5603], ["Al", 0.0038, 0.4994, 0.875], ["Al", 0.9752, 0.3677, 0.5481], ["Al", 0.0906, 0.0073, 0.7372], ["O", 0.6186, 0.1678, 0.9711], ["O", 0.9024, 0.7876, 0.9767], ["Al", 0.1052, 0.3506, 0.7928], ["Al", 0.0832, 0.7678, 0.8513], ["O", 0.0236, 0.9834, 0.6897], ["O", 0.5032, 0.6647, 0.8313], ["Al", 0.7531, 0.7936, 0.6505], ["O", 0.9188, 0.4867, 0.5131], ["Al", 0.8758, 0.8736, 0.5077], ["O", 0.2969, 0.6211, 0.8333], ["Al", 0.491, 0.1255, 0.8528], ["Al", 0.2922, 0.1616, 0.7574], ["O", 0.0518, 0.4075, 0.5895], ["Al", 0.8835, 0.3244, 0.6946], ["O", 0.3422, 0.0694, 0.8584], ["Al", 0.498, 0.5967, 0.8805], ["O", 0.4645, 0.8394, 0.652], ["Al", 0.368, 0.4278, 0.5246], ["O", 0.8579, 0.4893, 0.8796], ["Al", 0.8854, 0.5604, 0.6595], ["O", 0.7956, 0.8807, 0.6119], ["Al", 0.4645, 0.9611, 0.7862], ["Ga", 0.4108, 0.6158, 0.7155], ["O", 0.6618, 0.111, 0.8787], ["O", 0.8901, 0.0699, 0.848], ["O", 0.2691, 0.5463, 0.5423], ["Al", 0.4924, 0.1994, 0.5181], ["Al", 0.8768, 0.6216, 0.531], ["O", 0.7644, 0.6505, 0.8287], ["O", 0.0294, 0.3042, 0.7476], ["O", 0.6166, 0.1981, 0.7103], ["O", 0.8764, 0.7121, 0.6677], ["Al", 0.7235, 0.0623, 0.824], ["Al", 0.406, 0.6077, 0.7934], ["O", 0.6285, 0.4166, 0.5975], ["Al", 0.1717, 0.7581, 0.7533], ["Al", 0.4865, 0.8121, 0.9322], ["Al", 0.3476, 0.7562, 0.8522], ["O", 0.5525, 0.9196, 0.9088], ["O", 0.8057, 0.7671, 0.8997], ["O", 0.9061, 0.9663, 0.4702], ["Al", 0.3217, 0.1471, 0.9047], ["Al", 0.0604, 0.7968, 0.5661], ["O", 0.5113, 0.6054, 0.5878], ["O", 0.4163, 0.7157, 0.8995], ["O", 0.6323, 0.664, 0.4751], ["O", 0.5225, 0.9263, 0.7388], ["Al", 0.7682, 0.3795, 0.6084], ["O", 0.5236, 0.794, 0.5388], ["O", 0.5937, 0.0021, 0.5798], ["O", 0.7924, 0.076, 0.6656], ["O", 0.887, 0.4672, 0.699], ["O", 0.8635, 0.2275, 0.4904], ["O", 0.0741, 0.6411, 0.8848], ["O", 0.0096, 0.6569, 0.5564], ["O", 0.1077, 0.7457, 0.7068], ["O", 0.4908, 0.0547, 0.5013], ["O", 0.4697, 0.1785, 0.9065], ["Ga", 0.8992, 0.868, 0.9305], ["O", 0.3873, 0.2454, 0.73], ["Al", 0.3293, 0.4309, 0.665], ["O", 0.9863, 0.2253, 0.6728], ["O", 0.4297, 0.3232, 0.6524], ["O", 0.085, 0.1534, 0.893], ["Al", 0.0987, 0.285, 0.9224], ["O", 0.8044, 0.5224, 0.6168], ["O", 0.3667, 0.8897, 0.4787], ["Al", 0.0138, 0.2052, 0.4946], ["O", 0.6425, 0.229, 0.5095], ["O", 0.1836, 0.3658, 0.6699], ["O", 0.0783, 0.4439, 0.9175], ["O", 0.018, 0.1729, 0.5457], ["Al", 0.3414, 0.8699, 0.6199], ["Ga", 0.6346, 0.6594, 0.7937], ["O", 0.3878, 0.8641, 0.8173], ["O", 0.8343, 0.317, 0.5659], ["O", 0.6387, 0.5944, 0.8958], ["Ga", 0.7231, 0.6694, 0.9351], ["Al", 0.7298, 0.9536, 0.5739], ["O", 0.7357, 0.8711, 0.5279], ["O", 0.7327, 0.9207, 0.8483], ["O", 0.9358, 0.2905, 0.9044], ["O", 0.3556, 0.4661, 0.716], ["O", 0.6744, 0.875, 0.6893], ["O", 0.1237, 0.005, 0.8402], ["Al", 0.1001, 0.9434, 0.6439], ["O", 0.7835, 0.9781, 0.9377], ["O", 0.561, 0.038, 0.8157]]}, "structure_after_r2scan": {"lattice_angstrom": [[11.771, 0.0, 0.0], [0.0, 11.771, 0.0], [0.0, 0.0, 32.853]], "sites_fractional": [["Al", 0.9952, 0.0064, 0.4353], ["In", 0.2445, 0.2266, 0.4467], ["Al", 0.0213, 0.4539, 0.4708], ["In", 0.2363, 0.7649, 0.4618], ["Al", 0.4527, 0.9685, 0.4519], ["In", 0.7296, 0.2421, 0.4439], ["Al", 0.5179, 0.5514, 0.4551], ["In", 0.7555, 0.7222, 0.4345], ["As", 0.1123, 0.367, 0.4064], ["As", 0.3875, 0.1135, 0.4025], ["As", 0.1115, 0.8614, 0.4033], ["As", 0.3757, 0.6411, 0.4092], ["As", 0.6012, 0.3874, 0.407], ["As", 0.8714, 0.132, 0.3951], ["As", 0.6088, 0.8734, 0.4076], ["As", 0.9022, 0.5972, 0.4016], ["Al", 0.0, 0.2524, 0.3571], ["In", 0.2446, 0.9918, 0.3585], ["Al", 0.9941, 0.7403, 0.3583], ["In", 0.2504, 0.5025, 0.3631], ["Al", 0.5, 0.2514, 0.3593], ["In", 0.7398, 0.9915, 0.3578], ["Al", 0.4949, 0.7503, 0.3604], ["In", 0.7478, 0.4952, 0.3583], ["As", 0.1142, 0.125, 0.3135], ["As", 0.3858, 0.375, 0.3135], ["As", 0.1142, 0.625, 0.3135], ["As", 0.3858, 0.875, 0.3135], ["As", 0.6142, 0.125, 0.3135], ["As", 0.8858, 0.375, 0.3135], ["As", 0.6142, 0.625, 0.3135], ["As", 0.8858, 0.875, 0.3135], ["Al", 0.0, 0.0, 0.2687], ["In", 0.25, 0.25, 0.2687], ["Al", 0.0, 0.5, 0.2687], ["In", 0.25, 0.75, 0.2687], ["Al", 0.5, 0.0, 0.2687], ["In", 0.75, 0.25, 0.2687], ["Al", 0.5, 0.5, 0.2687], ["In", 0.75, 0.75, 0.2687], ["As", 0.1142, 0.375, 0.2239], ["As", 0.3858, 0.125, 0.2239], ["As", 0.1142, 0.875, 0.2239], ["As", 0.3858, 0.625, 0.2239], ["As", 0.6142, 0.375, 0.2239], ["As", 0.8858, 0.125, 0.2239], ["As", 0.6142, 0.875, 0.2239], ["As", 0.8858, 0.625, 0.2239], ["Al", 0.0, 0.25, 0.1791], ["In", 0.25, 0.0, 0.1791], ["Al", 0.0, 0.75, 0.1791], ["In", 0.25, 0.5, 0.1791], ["Al", 0.5, 0.25, 0.1791], ["In", 0.75, 0.0, 0.1791], ["Al", 0.5, 0.75, 0.1791], ["In", 0.75, 0.5, 0.1791], ["As", 0.1142, 0.125, 0.1344], ["As", 0.3858, 0.375, 0.1344], ["As", 0.1142, 0.625, 0.1344], ["As", 0.3858, 0.875, 0.1344], ["As", 0.6142, 0.125, 0.1344], ["As", 0.8858, 0.375, 0.1344], ["As", 0.6142, 0.625, 0.1344], ["As", 0.8858, 0.875, 0.1344], ["Al", 0.0017, 0.9966, 0.0867], ["In", 0.252, 0.2465, 0.0868], ["Al", 0.0059, 0.4966, 0.0932], ["In", 0.2476, 0.7539, 0.0886], ["Al", 0.4959, 0.0051, 0.0887], ["In", 0.7514, 0.2461, 0.0897], ["Al", 0.5018, 0.4974, 0.0905], ["In", 0.7508, 0.7525, 0.0895], ["As", 0.1126, 0.3809, 0.0457], ["As", 0.3861, 0.122, 0.0379], ["As", 0.1161, 0.8716, 0.038], ["As", 0.3933, 0.627, 0.0455], ["As", 0.6095, 0.3699, 0.046], ["As", 0.8832, 0.1222, 0.0418], ["As", 0.6208, 0.8902, 0.0449], ["As", 0.896, 0.6218, 0.0517], ["Al", 0.978, 0.2714, 0.0009], ["In", 0.2696, 0.9757, 0.9908], ["Al", 0.0052, 0.7219, 0.9991], ["In", 0.2416, 0.5189, 0.0037], ["Al", 0.5059, 0.2545, 0.9945], ["In", 0.7198, 0.039, 0.9949], ["Al", 0.4981, 0.7684, 0.0056], ["In", 0.7752, 0.4782, 0.013], ["Al", 0.4911, 0.3848, 0.8306], ["O", 0.4377, 0.5817, 0.6618], ["Al", 0.483, 0.6831, 0.6262], ["Al", 0.3479, 0.5512, 0.5856], ["O", 0.1598, 0.1045, 0.7216], ["Ga", 0.0977, 0.2372, 0.6991], ["Al", 0.3507, 0.3879, 0.9225], ["O", 0.2944, 0.6615, 0.7508], ["Al", 0.0195, 0.6967, 0.6594], ["Al", 0.9752, 0.9728, 0.8209], ["Al", 0.3053, 0.3673, 0.7577], ["O", 0.5833, 0.1809, 0.6212], ["O", 0.4588, 0.0473, 0.6597], ["O", 0.0522, 0.7902, 0.6174], ["O", 0.1655, 0.7553, 0.5272], ["O", 0.0871, 0.1076, 0.4594], ["O", 0.9426, 0.8239, 0.8335], ["Al", 0.1395, 0.6058, 0.5264], ["Al", 0.6397, 0.7184, 0.5204], ["O", 0.0892, 0.677, 0.7946], ["O", 0.451, 0.4818, 0.492], ["O", 0.8172, 0.2077, 0.7282], ["Al", 0.6955, 0.141, 0.7463], ["Al", 0.5122, 0.9158, 0.6798], ["Al", 0.7145, 0.523, 0.8574], ["Al", 0.1551, 0.5466, 0.8046], ["Al", 0.797, 0.7796, 0.8456], ["Al", 0.647, 0.5549, 0.5931], ["O", 0.1038, 0.6347, 0.9727], ["O", 0.7668, 0.2864, 0.6517], ["O", 0.426, 0.3452, 0.9654], ["Al", 0.903, 0.1862, 0.7734], ["Al", 0.6559, 0.8721, 0.7385], ["O", 0.174, 0.4486, 0.7659], ["O", 0.27, 0.5115, 0.9388], ["O", 0.7732, 0.5351, 0.9537], ["O", 0.0795, 0.2279, 0.9684], ["O", 0.331, 0.7046, 0.6007], ["O", 0.6793, 0.7628, 0.7702], ["O", 0.1413, 0.8823, 0.7635], ["Al", 0.9215, 0.0644, 0.6592], ["Al", 0.1111, 0.4413, 0.6276], ["O", 0.3596, 0.2694, 0.4973], ["O", 0.5037, 0.6014, 0.7543], ["O", 0.2347, 0.0314, 0.9295], ["O", 0.4503, 0.1817, 0.5671], ["Al", 0.6675, 0.9575, 0.8941], ["O", 0.9986, 0.0207, 0.615], ["O", 0.8627, 0.3477, 0.9808], ["Ga", 0.4572, 0.9135, 0.5355], ["Al", 0.6849, 0.1639, 0.6584], ["O", 0.0558, 0.326, 0.4993], ["O", 0.2495, 0.2801, 0.9092], ["O", 0.6152, 0.4705, 0.8226], ["Al", 0.4927, 0.3046, 0.5989], ["O", 0.2208, 0.2549, 0.7836], ["O", 0.3177, 0.022, 0.7795], ["O", 0.8642, 0.7099, 0.4914], ["O", 0.6748, 0.3297, 0.9082], ["O", 0.018, 0.9113, 0.9151], ["Al", 0.9458, 0.1861, 0.8632], ["Al", 0.9491, 0.0342, 0.5653], ["O", 0.6396, 0.6726, 0.6304], ["O", 0.3954, 0.8427, 0.9751], ["O", 0.7501, 0.1721, 0.7963], ["O", 0.9666, 0.8927, 0.5443], ["O", 0.723, 0.6147, 0.5486], ["O", 0.1108, 0.5683, 0.477], ["O", 0.0627, 0.4469, 0.8283], ["Al", 0.483, 0.0655, 0.6013], ["Al", 0.1098, 0.0114, 0.8971], ["O", 0.229, 0.9192, 0.6444], ["Al", 0.7644, 0.1888, 0.5316], ["Al", 0.2546, 0.9516, 0.8256], ["O", 0.2042, 0.8121, 0.8564], ["O", 0.977, 0.2475, 0.8156], ["Al", 0.4586, 0.188, 0.6846], ["O", 0.396, 0.3964, 0.5731], ["Ga", 0.8118, 0.3807, 0.926], ["O", 0.4326, 0.4449, 0.8796], ["Al", 0.1336, 0.568, 0.9259], ["O", 0.3933, 0.4365, 0.7937], ["O", 0.7103, 0.996, 0.76], ["O", 0.4921, 0.2433, 0.8268], ["O", 0.9676, 0.0402, 0.7712], ["O", 0.5751, 0.7255, 0.9604], ["O", 0.3715, 0.9579, 0.5806], ["O", 0.0226, 0.5523, 0.6457], ["Al", 0.6035, 0.2036, 0.9142], ["O", 0.2533, 0.4905, 0.6246], ["O", 0.7995, 0.0574, 0.5566], ["Al", 0.9907, 0.4853, 0.8723], ["Al", 0.964, 0.346, 0.5459], ["Al", 0.0705, 0.9857, 0.7355], ["O", 0.6083, 0.1665, 0.9681], ["O", 0.8871, 0.7806, 0.977], ["Al", 0.0856, 0.3329, 0.789], ["Al", 0.0733, 0.7457, 0.844], ["O", 0.0071, 0.9628, 0.6872], ["O", 0.4803, 0.6513, 0.8292], ["Al", 0.7395, 0.7743, 0.647], ["O", 0.9095, 0.4667, 0.5106], ["Al", 0.8668, 0.8541, 0.5047], ["O", 0.2768, 0.6048, 0.8294], ["Al", 0.4817, 0.1142, 0.8507], ["Al", 0.2723, 0.1409, 0.755], ["O", 0.0396, 0.3874, 0.5871], ["Al", 0.8689, 0.3029, 0.6919], ["O", 0.3333, 0.0592, 0.8569], ["Al", 0.483, 0.5869, 0.8791], ["O", 0.4528, 0.8219, 0.6463], ["Al", 0.3581, 0.4107, 0.5221], ["O", 0.8445, 0.4829, 0.8777], ["Al", 0.872, 0.5399, 0.6568], ["O", 0.7813, 0.8592, 0.6076], ["Al", 0.4463, 0.9448, 0.7827], ["Ga", 0.3977, 0.5928, 0.7125], ["O", 0.6412, 0.0985, 0.875], ["O", 0.8812, 0.0587, 0.8484], ["O", 0.2591, 0.5259, 0.5401], ["Al", 0.4819, 0.1827, 0.5149], ["Al", 0.8674, 0.6014, 0.529], ["O", 0.7488, 0.646, 0.8288], ["O", 0.0114, 0.2838, 0.7438], ["O", 0.6008, 0.1742, 0.7056], ["O", 0.8633, 0.6921, 0.6639], ["Al", 0.7005, 0.0419, 0.8188], ["Al", 0.3875, 0.5895, 0.7904], ["O", 0.6159, 0.3967, 0.5944], ["Al", 0.1563, 0.7388, 0.7487], ["Al", 0.4685, 0.8037, 0.9297], ["Al", 0.3348, 0.7382, 0.8486], ["O", 0.5353, 0.9069, 0.9039], ["O", 0.7916, 0.7625, 0.9009], ["O", 0.8956, 0.9422, 0.4654], ["Al", 0.3104, 0.1412, 0.9024], ["Al", 0.0505, 0.7787, 0.5629], ["O", 0.4994, 0.5862, 0.5846], ["O", 0.3992, 0.7042, 0.8976], ["O", 0.6263, 0.6453, 0.4717], ["O", 0.5026, 0.9107, 0.7344], ["Al", 0.7549, 0.359, 0.6059], ["O", 0.5116, 0.7732, 0.5339], ["O", 0.5791, 0.9793, 0.5748], ["O", 0.7783, 0.0548, 0.6609], ["O", 0.8717, 0.446, 0.696], ["O", 0.8546, 0.2093, 0.4887], ["O", 0.061, 0.6279, 0.8805], ["O", 0.0014, 0.6378, 0.5538], ["O", 0.0959, 0.7286, 0.7015], ["O", 0.4851, 0.04, 0.4978], ["O", 0.457, 0.1738, 0.904], ["Ga", 0.882, 0.8673, 0.9324], ["O", 0.3688, 0.2211, 0.7268], ["Al", 0.3144, 0.4024, 0.6625], ["O", 0.9708, 0.2044, 0.6691], ["O", 0.418, 0.2981, 0.6492], ["O", 0.0775, 0.1551, 0.8882], ["Al", 0.0887, 0.2802, 0.9199], ["O", 0.7921, 0.5016, 0.6139], ["O", 0.3604, 0.8796, 0.4778], ["Al", 0.005, 0.1862, 0.4929], ["O", 0.6323, 0.2143, 0.5068], ["O", 0.1695, 0.3409, 0.6671], ["O", 0.0676, 0.4361, 0.9152], ["O", 0.0066, 0.1545, 0.5441], ["Al", 0.3276, 0.8488, 0.6153], ["Ga", 0.6173, 0.638, 0.7923], ["O", 0.3752, 0.8503, 0.8158], ["O", 0.8225, 0.2972, 0.5637], ["O", 0.6234, 0.5883, 0.8943], ["Ga", 0.7064, 0.6628, 0.9348], ["Al", 0.7157, 0.9332, 0.5699], ["O", 0.7255, 0.8507, 0.5239], ["O", 0.7195, 0.9076, 0.8457], ["O", 0.9227, 0.2857, 0.9015], ["O", 0.3423, 0.4425, 0.7128], ["O", 0.6572, 0.8567, 0.6848], ["O", 0.1133, 0.9934, 0.8406], ["Al", 0.0872, 0.9218, 0.6421], ["O", 0.762, 0.9731, 0.9364], ["O", 0.543, 0.0246, 0.8115]]}, "definitions": "The barrier for holes is the channel's valence edge less the insulator's, and that for electrons is the insulator's conduction edge less the channel's. By our own rule, the glass's valence edge passes over one filled level for every 20 anions, which in oxides usually puts it 0.2 to 0.7 eV under the highest, and with nitrogen can put it further. Its conduction edge passes over up to as many empty levels that are spread over fewer than ten atoms.", "run_times": ["r²SCAN and HSE06 on the channel's crystal in our DFT code (8 atoms): 322 s on 16 vCPUs (Intel Xeon).", "melt, quench and vibrations of the glass with PET-MAD, 6 runs (125 atoms): 2,882 to 3,469 s each on 4 vCPUs (AMD EPYC).", "r²SCAN relaxation of the glass in our DFT code, 6 runs (125 atoms): 82 to 259 s each on 16 vCPUs (AMD EPYC).", "levels of the glass in our DFT code, once with HSE06 and twice with dielectric-dependent PBE0, 6 runs (125 atoms): 186 to 327 s each on 16 vCPUs (AMD EPYC).", "melt and quench of the insulator on the channel with PET-MAD, 10 runs (270 atoms): 1,144 to 2,047 s each on 16 vCPUs (AMD EPYC).", "r²SCAN relaxation of the stack in our DFT code, 10 runs (270 atoms): 190 to 489 s each on 16 vCPUs (AMD EPYC, Intel Xeon)."]}